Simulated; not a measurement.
{"formula": "Sb2TeSe2", "space_group": "R3m", "property": "large polarons", "method": {"name": "r²SCAN+rVV10, by Fröhlich's model and Feynman's solution of it, from the band masses, the Born charges and the vibrations at Γ, with the response to a field in r²SCAN", "program": "dft", "known_error": "In our tests on six simple semiconductors and halides, the electrons' coupling lay within 20% of the value that follows from measurements in five (listed by Devreese, arXiv:cond-mat/0004497) and was half of it in CuCl (whose measured phonon we took from memory), and holes, edges of d or f bands and compounds of Pb, Bi or Po weren't tested."}, "notes": ["Spin–orbit coupling is left out. Where the edge is made of the p, d or f levels of Sb or Te or Se, it can change a mass severalfold, and the other values change with the mass.", "Masses are in electron masses, at the polar phonons' energy from each band edge, and α is the Fröhlich coupling. The model leaves out short-range forces, which can trap a carrier whatever its α.", "Here k is in the reciprocal vectors of the cell that is given.", "The remaining notes are on the crystal's structure and ground state.", "The ground state's two gaps alone don't show whether spin–orbit coupling has inverted the bands.", "Without spin–orbit coupling, a narrow gap in r²SCAN+rVV10 of a compound of Sb, Te, Hg or Tl can be too wide as well as too narrow.", "With spin–orbit coupling a gap in r²SCAN+rVV10 is usually too narrow, unless the bands are inverted, so it needn't be nearer the real one than the gap without."], "caution": "Some of these results are doubtful; see the notes after them.", "values": {"electron_frohlich_coupling": 0.601, "electron_polaron_binding_meV": 11, "electron_polaron_mass_m_e": 0.55, "hole_frohlich_coupling": 0.566, "hole_polaron_binding_meV": 10, "hole_polaron_mass_m_e": 0.49, "mean_longitudinal_polar_phonon_meV": 18}, "structure": {"cell": {"a": 4.116, "c": 29.681}, "sites": [["Sb", "3a", 0, 0, 0], ["Sb", "3a", 0, 0, 0.2097], ["Te", "3a", 0, 0, 0.3928], ["Se", "3a", 0, 0, 0.6041], ["Se", "3a", 0, 0, 0.8258]], "relaxed_in": "r²SCAN+rVV10", "starting_structure": "a calculated one from the Materials Project"}, "ground_state": {"method": "r²SCAN+rVV10", "program": "dft", "energy_above_hull_meV_per_atom": 9, "magnetic_order": "none"}, "notes_on_the_results": {"notes": ["ε∞ is 25.88 and ε₀ is 128, and 1/ε∞ − 1/ε₀, as a mean over directions, is 0.0295. The longitudinal polar modes that screen most lie between 14 and 22 meV.", "Electrons, at a point near k = (0.02, 0.01, 0): the conductivity mass is 0.49, and α uses ⟨√m⟩² = 0.54. Summed over the polar modes, α is 0.60, and with a mean phonon of 18 meV the length √(ħ/2mω) is 19.8 Å. The polaron is bound by 10.9 meV, and its mass is 0.55. With the band's anisotropy, the coupling is taken to add to the polaron's mass as α = 0.67 would in a round band. By direction and band, the masses run from about 0.28 to 0.92 or more, so one mass stands for them only roughly.", "Holes, at a point near k = (0.02, 0.01, 0): the conductivity mass is 0.44, and α uses ⟨√m⟩² = 0.48. Summed over the polar modes, α is 0.57, and with a mean phonon of 18 meV the length √(ħ/2mω) is 21.0 Å. The polaron is bound by 10.2 meV, and its mass is 0.49. With the band's anisotropy, the coupling is taken to add to the polaron's mass as α = 0.64 would in a round band. By direction and band, the masses run from about 0.26 to 0.84 or more, so one mass stands for them only roughly.", "With so narrow a calculated gap, ε∞ and a light band's mass can be far off, and the polarons' values with them.", "Spin–orbit coupling more than halves the gap in r²SCAN+rVV10, so these values, which leave it out, may be far off.", "The remaining notes are on the crystal's structure and ground state.", "Learned potentials relaxed some other structures of this formula and put them higher, and DFT didn't calculate them, so one may still be lower."]}, "run_times": {"this_property": ["r²SCAN+rVV10 finite-difference Γ-point phonons with their ground state (5 atoms, 338 k-points): 3.0 min on 16 vCPUs (Intel Xeon).", "r²SCAN DFPT permittivity and Born charges with their ground state (5 atoms, 338 k-points, 2,704-point k-mesh for the field's response in a reduced basis): 11 min on 16 vCPUs (AMD EPYC).", "r²SCAN+rVV10 single point with band energies (5 atoms, 200 k-points, bands at 393 k-points): 10 s on 16 vCPUs (AMD EPYC).", "r²SCAN+rVV10 single point with band energies, 4 runs (5 atoms, 200 k-points): from 10 s (bands at 12 k-points) to 22 s (bands at 19 k-points) on 4 vCPUs, summing to 63 s.", "Together these used 3.7 vCPU-hours."]}}